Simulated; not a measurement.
{"formula": "PtP2", "space_group": "Pa-3", "property": "point defect", "of": {"defect": "Si on P's site"}, "method": {"name": "HSE06 supercell at one k-point, with the atoms held where r²SCAN left them after a search in PBEsol, and corrected for its size", "program": "VASP 6.6.1, with our DFT code for the band gap and the permittivities, and pydefect 0.10.1 for the correction", "known_error": "Only two deep acceptors' levels were checked, which were 0.06 and 0.13 eV deeper than measured."}, "notes": ["Charges from +1 to −1 were calculated, in a supercell of 48 atoms whose images lie 9.9 Å apart. There, at one mean-value k-point, away from Γ, VASP relaxed eight defect structures with PBEsol, and then, with r²SCAN, the best at each charge that the defect held. A relaxation stops, often at its first step in the second functional, once it is predicted to gain under 4 meV more in the first or 8 meV in the second, and that gain is counted. One that runs out of steps may have up to 50 meV left. The size correction (after Kumagai and Oba) uses a static permittivity of 19.9.", "This method can miss carriers that trap themselves on low-spin Co in its oxides, so it may miss one on Pt here, and a shallow level may in truth be deep.", "Only the nearest neighbours are listed, so longer bonds may be left out.", "A shallow level's depth isn't the hybrid's own, since the model takes its mass and permittivity from the study in r²SCAN.", "The remaining notes are on the crystal's structure and ground state.", "The gap in r²SCAN is typically 20 to 30% too narrow, by our tests."], "caution": "Some of these results are doubtful; see the notes after them.", "values": {"host_band_gap_eV": 1.68, "stable_charges": [0, -1], "transition_levels": [{"charges": "0/-1", "above_valence_band_eV": 0.0, "below_conduction_band_eV": 1.68, "kind": "shallow acceptor"}]}, "structure": {"cell": {"a": 5.725}, "sites": [["Pt", "4a", 0, 0, 0], ["P", "8c", 0.39, 0.39, 0.39]], "relaxed_in": "r²SCAN", "starting_structure": "a measured one from the Crystallography Open Database"}, "ground_state": {"method": "r²SCAN", "program": "our DFT code", "energy_above_hull_meV_per_atom": 0, "magnetic_order": "none"}, "notes_on_the_results": {"notes": ["VASP then ran HSE06 on two of the defect's structures and on the perfect cell, with the atoms held. Those are the states that were stable in r²SCAN or might become so, and the hybrid hasn't tested any other charge. The valence-band top is the perfect cell's highest level, moved by r²SCAN's step from its k-point to the true top, and the gap of 1.7 eV is HSE06's by our DFT code. These values leave out spin–orbit coupling, which hardly changes the ground state's gap.", "As the Fermi level rises through the gap, the defect's charge goes from 0 to −1. (0/−1) is shallow: no deeper state of its hole was found, and a hydrogen-like model with a calculated band mass of 0.24 free-electron masses binds it by under 0.01 eV. No positive state was found to be stable in the gap.", "Counting from the valence-band top, the study from r²SCAN's energies, in the same gap, has (0/−1) shallow, under 0.01 eV from the valence-band top by a hydrogen-like model.", "At a charge of −1, it has 1 P at 2.23 Å and 3 Pt at 2.42 Å, where P had 1 P at 2.18 Å and 3 Pt at 2.40 Å.", "In HSE06 some of the charge is in a band at a charge of 0, so that state is left out.", "These further numbers aren't settled. A state at a charge of 0 isn't counted, since some of the charge is in a band. If it is counted, then by HSE06's own states, at 0 and −1, (0/−1) lies 0.06 eV inside the valence band. The energy of so spread a hole depends on the cell. At its one k-point, the perfect crystal's highest filled level lies 0.57 eV below the valence-band top, and the hole gains up to 0.17 eV by exchange with itself.", "The remaining notes are on the crystal's structure and ground state.", "Learned potentials relaxed some other structures of this formula and put them higher, and DFT didn't calculate them, so one may still be lower."]}, "run_times": {"this_property": ["Our DFT code, r²SCAN single point (12 atoms, 54 k-points): 6 s on 4 vCPUs (AMD EPYC).", "Our DFT code, HSE06 single point with band energies (12 atoms, 5×5×5 k-mesh, bands at 4 k-points): 63 s on 16 vCPUs (AMD EPYC).", "Our DFT code, r²SCAN single point with band energies (12 atoms, 5×5×5 k-mesh, bands at 4 k-points): 5 s on 4 vCPUs (AMD EPYC).", "Our DFT code, r²SCAN DFPT Γ-point phonons, permittivity and Born charges with their ground state (12 atoms, 5×5×5 k-mesh, 8×8×8 k-mesh for the density and further k-points of its own for the field's response): 48 s on 16 vCPUs (AMD EPYC).", "pydefect, finite-size charge corrections, 8 runs: 2 s each on 4 vCPUs, summing to 16 s.", "Its runs, timed or not, include those on the perfect crystal, and the semilocal search for the defect's structures."]}}